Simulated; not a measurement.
{"conductor": "IrSi (MnP type)", "space_group": "Pnma (62)", "shape": "a free-standing wire along [001]", "atoms_in_the_bare_cut's_repeat": "Ir3Si3", "nominal_diameter_nm_at_r²SCAN's_lattice": 0.42, "series": ["The wires of IrSi (MnP type) along [001]"], "about": "The ballistic conductance counts the channels that are open along the current, with the atoms at rest. It's the most that this perfect periodic structure could pass, with ideal contacts, and isn't a resistivity: a real line conducts far less once it's longer than a mean free path, and roughness can scatter its surface's states most.", "method": "Plane-wave PAW DFT in VASP, in r²SCAN, PBEsol and RPBE, at 450 eV, with the datasets Si and Ir, about 11 Å of vacuum and no dipole correction. The structure is r²SCAN's, and in PBEsol and RPBE it's scaled evenly to that method's own bulk volume, without being relaxed again. The self-consistent run, which gives the work function, has a Gaussian smearing of 0.06 eV, and k-points that span 60 Å or more. In its fixed potential we took the bands and their slopes at 47 k-points in r²SCAN, on a mesh that is 5 times as fine near the Fermi level. Our own script then continued each level linearly across its cell of that mesh, found the chemical potential at 300 K, and averaged the number of open channels over the electrons' energies. The bulk's values are calculated likewise, along the same direction. The nominal diameter and cross-section are those of a cylinder that holds the conductor's atoms at the bulk's mean volume for an atom. The excess energy is at 0 K, over as much of the bulk crystal as its atoms make. 1 fΩ m² is 10⁻¹⁵ Ω m², and one quantum is 77.5 µS.", "structure_found_by": "Of the round cuts of about this diameter through the crystal, we took the one that breaks the fewest bonds for its girth and keeps near the formula, by a count of bonds and not by DFT. It keeps r²SCAN's bulk lattice along its axis, in the shortest repeat. PBEsol relaxed all its atoms, both as cut and from a shaken start with no symmetry. The shaken one ended no lower, to within 4 meV, so r²SCAN then relaxed the other. Longer repeats and other packings weren't searched, so it needn't be the lowest form, and a real wire might reconstruct or break up. r²SCAN's relaxation has 0.1 eV of smearing, and k-points that span 80 Å or more. With those it also tried a start with parallel moments and one with mixed signs. The cell is 0.096 eV lower with moments, so it was relaxed again with them, and the other methods start from those. Each method's final run also started from larger moments, whose state is taken, with no further relaxation, if it's over 3 meV lower. r²SCAN was also searched again with its final run's settings, from parallel and mixed moments, and the lowest settled state is taken if it's over 3 meV lower, in that method alone and with no further relaxation. Another magnetic order may be lower still.", "tests": "Our sums gave free electrons' exact conductance within 1% in one, two and three dimensions, but they can miscount at a node or a small gap, usually upwards, unless the mesh there is very fine. Several metals' bulk conductances are within about 1% of those that a second code, our DFT code, gave by another method, and CoSi's and CuAl2's within 3%. A finer mesh moved most tested bulks' by at most about 1%. In six wires, of Cu, Ru, Mo, NiAl, CoSi and NbAs, a cutoff of 600 eV, 5 Å more vacuum or denser k-points in the self-consistent run moved r²SCAN's conductance by at most 1.3%, its excess energy by 0.2% and its work function by 0.09 eV (2%). Two other settings matter more. ", "lab_check": "The conductance hasn't been checked against measurements. The work functions missed our check, on 24 clean faces of ten elements, in films of 1.5 nm or more, against Derry, Kern and Worth's recommended values (as arXiv:1902.07811 quotes them). On average r²SCAN's were 0.28 eV (5.9%) off, PBEsol's 0.20 eV (4.2%) and RPBE's 0.41 eV (8.7%), mostly too low, where our mark was 5%. Their changes between faces were 38 to 43% off, against a mark of 35%, though about 89% had the right sign.", "doubts": ["Some of these results are doubtful; see the notes after them."], "results": {"r²SCAN": {"ballistic_conductance_along": {"[001]": {"in_quanta_of_2e2_over_h": 0.0032, "per_area_of_the_cross_section_per_fOhm_m2": 0.0018, "the_bulk's_per_fOhm_m2": 0.318, "over_the_bulk's": 0.0057, "quanta_with_the_chemical_potential_shifted_by_eV": {"-0.2": 0.608, "-0.1": 0.0625, "+0.1": 0.077, "+0.2": 0.705}, "conductivity_over_the_bulk's_if_all_states_had_one_lifetime": 0.0022}}, "gap_eV": 0.33, "density_of_states_at_the_chemical_potential_per_eV_and_atom_of_the_conductor": 0.0043, "the_bulk's_density_of_states": 0.323, "work_function_eV": 4.79, "excess_energy_eV_per_atom": 1.923, "excess_energy_per_nominal_surface_J_m2": 2.26, "moments_in_the_atoms'_spheres_muB": {"least": 0.01, "most": 0.35, "sum": 0.72}}, "PBEsol": {"lengths_scaled_by": 0.9965, "ballistic_conductance_along": {"[001]": {"in_quanta_of_2e2_over_h": 0.054, "per_area_of_the_cross_section_per_fOhm_m2": 0.0311, "the_bulk's_per_fOhm_m2": 0.33, "over_the_bulk's": 0.0943, "quanta_with_the_chemical_potential_shifted_by_eV": {"-0.2": 0.54, "-0.1": 0.55, "+0.1": 0.511, "+0.2": 0.362}, "conductivity_over_the_bulk's_if_all_states_had_one_lifetime": 0.0312}}, "gap_eV": 0.18, "density_of_states_at_the_chemical_potential_per_eV_and_atom_of_the_conductor": 0.0862, "the_bulk's_density_of_states": 0.352, "work_function_eV": 4.81, "excess_energy_eV_per_atom": 2.047, "excess_energy_per_nominal_surface_J_m2": 2.42, "moments_in_the_atoms'_spheres_muB": {"least": 0.01, "most": 0.32, "sum": 0.7}}, "RPBE": {"lengths_scaled_by": 1.0094, "ballistic_conductance_along": {"[001]": {"in_quanta_of_2e2_over_h": 0.0315, "per_area_of_the_cross_section_per_fOhm_m2": 0.0177, "the_bulk's_per_fOhm_m2": 0.325, "over_the_bulk's": 0.0545, "quanta_with_the_chemical_potential_shifted_by_eV": {"-0.2": 0.57, "-0.1": 0.409, "+0.1": 0.407, "+0.2": 0.641}, "conductivity_over_the_bulk's_if_all_states_had_one_lifetime": 0.0202}}, "gap_eV": 0.21, "density_of_states_at_the_chemical_potential_per_eV_and_atom_of_the_conductor": 0.0475, "the_bulk's_density_of_states": 0.371, "work_function_eV": 4.69, "excess_energy_eV_per_atom": 1.596, "excess_energy_per_nominal_surface_J_m2": 1.84, "moments_in_the_atoms'_spheres_muB": {"least": 0.01, "most": 0.34, "sum": 0.71}}, "PBEsol+SOC": {"no_result": "It's magnetic in PBEsol, and we added spin–orbit coupling only where there are no moments."}}, "agreement_on_the_conductance_per_area": {"[001]": {"range_across_methods_as_percent_of_their_mean": 174, "it_is": "below the bulk's in every method"}}, "inside_the_wire": {"about": "In r²SCAN.", "a_bond_joins_atoms_of_the_ideal_cut_within_A": 2.89, "percent_of_the_bulk's_bonds_lost": 58, "mean_change_in_a_bond's_length_percent": -6.3, "widest_distance_across_between_nuclei_A": 3.2, "percent_of_atoms_that_lost_a_bond": 100}, "structure_in_r²SCAN": {"repeat_A": [[6.2777, 0.0, 0.0]], "currents'_directions": {"[001]": [1.0, 0.0, 0.0]}, "atoms_A": [["Si", 3.255, 4.564, 7.152], ["Ir", 4.797, 3.717, 5.635], ["Ir", 1.059, 4.219, 6.51], ["Si", 5.843, 2.585, 7.432], ["Ir", 5.295, 4.705, 8.092], ["Si", 2.617, 3.311, 5.189]], "their_moments_muB": [0.01, 0.23, 0.11, 0.01, 0.35, 0.01]}, "notes_on_the_results": {"doubts": ["An atom moved by 1.4 Å from the ideal cut, so this has partly rebuilt itself, and may no longer have the named faces or the crystal's packing.", "It has moments in r²SCAN, unlike the bulk in these runs. r²SCAN tends to overestimate a metal's moments, so they may be too large or spurious.", "In r²SCAN, PBEsol and RPBE it has a gap, so only thermal carriers conduct, and their number is very unsure, as these functionals usually underestimate gaps. The work function is then counted from within that gap."]}, "run_times": ["r²SCAN relaxation of a bulk crystal, in VASP, 2 runs (8 atoms): 68 to 396 s each on 16 vCPUs (AMD EPYC).", "r²SCAN bands of a bulk crystal, in VASP (8 atoms): 623 s on 32 vCPUs (AMD EPYC).", "PBEsol relaxation of a bulk crystal, in VASP, 2 runs (8 atoms): 51 to 245 s each on 16 vCPUs (AMD EPYC).", "PBEsol bands of a bulk crystal, in VASP (8 atoms): 391 s on 32 vCPUs (AMD EPYC).", "RPBE relaxation of a bulk crystal, in VASP, 2 runs (8 atoms): 37 to 242 s each on 16 vCPUs (AMD EPYC).", "RPBE bands of a bulk crystal, in VASP (8 atoms): 320 s on 32 vCPUs (AMD EPYC).", "PBEsol bands with spin–orbit coupling of a bulk crystal, in VASP (8 atoms): 1,345 s on 32 vCPUs (Intel Xeon).", "PBEsol relaxation of a wire, in VASP, which ended unfinished, 2 runs (6 atoms): 252 to 379 s each on 16 vCPUs (AMD EPYC, Intel Xeon).", "PBEsol relaxation of a wire, in VASP, 2 runs (6 atoms): 164 to 227 s each on 16 vCPUs (AMD EPYC).", "r²SCAN relaxation of a wire, in VASP, 2 runs (6 atoms): 182 to 257 s each on 16 vCPUs (AMD EPYC).", "r²SCAN single point of a wire, in VASP, 5 runs (6 atoms): 71 to 330 s each on 16 vCPUs (AMD EPYC).", "r²SCAN relaxation of a wire, in VASP, which ended unfinished (6 atoms): 745 s on 16 vCPUs (AMD EPYC).", "r²SCAN bands of a wire, in VASP (6 atoms): 727 s on 16 vCPUs (AMD EPYC).", "r²SCAN single point of a bulk crystal, in VASP (8 atoms): 183 s on 16 vCPUs (Intel Xeon).", "PBEsol bands of a wire, in VASP (6 atoms): 311 s on 16 vCPUs (Intel Xeon).", "PBEsol single point of a wire, in VASP (6 atoms): 152 s on 16 vCPUs (AMD EPYC).", "PBEsol single point of a bulk crystal, in VASP (8 atoms): 110 s on 16 vCPUs (AMD EPYC).", "RPBE bands of a wire, in VASP (6 atoms): 313 s on 16 vCPUs (AMD EPYC).", "RPBE single point of a wire, in VASP (6 atoms): 52 s on 16 vCPUs (Intel Xeon).", "RPBE single point of a bulk crystal, in VASP (8 atoms): 114 s on 16 vCPUs (AMD EPYC)."]}